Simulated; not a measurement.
{"formula": "TlMnCr2O8", "space_group": "C2/m", "property": "refractive index and optical absorption", "method": {"name": "r²SCAN+U by independent particles, moved to HSE06's gap, without excitons, local fields, phonons or spin–orbit coupling", "program": "dft", "known_error": "We have no test on magnets, and in our tests on 54 other crystals with direct gaps over 1.2 eV, it missed the refractive index measured below the gap by 3% on average."}, "notes": ["In a magnet one shift for all transitions is crude, and those within an ion's own shell, which colour many such crystals, are missing. If p, d or f levels of Tl form a band edge, spin–orbit coupling mixes them, which can brighten a weak or forbidden transition, though not one that parity forbids, and can shrink the spread between polarisations.", "The onsets share the error of HSE06's gap. In our tests on 44 magnetic insulators of 3d metals, HSE06 missed the measured gap, mostly an edge of absorption, by 0.7 eV on average, and was usually too wide.", "The remaining notes are on the crystal's structure and ground state.", "In our tests on oxides, the gap in r²SCAN with a U missed measured ones by 0.5 eV on average, and was about as often too wide as too narrow.", "r²SCAN+U can choose the wrong magnetic order, or give one to a crystal that really has none."], "caution": "Some of these results are doubtful; see the notes after them.", "structure": {"cell": {"a": 8.92, "b": 5.428, "c": 7.77, "beta": 93.17}, "sites": [["Tl", "2a", 0, 0, 0], ["Mn", "2c", 0, 0, 0.5], ["Cr", "4i", 0.3771, 0, 0.6987], ["O", "4i", 0.2381, 0, 0.558], ["O", "4i", 0.3212, 0, 0.891], ["O", "8j", 0.0178, 0.2453, 0.3251]], "relaxed_in": "r²SCAN+U (U = 1.7 eV on Mn and 1 eV on Cr)", "starting_structure": "a calculated one from the Alexandria database"}, "values": {"refractive_index_at_long_wavelengths": 2.14, "electronic_permittivity": 4.57, "refractive_index_at_589_nm": 2.25, "refractive_index_at_589_nm_by_polarisation": {"at 8° from a": 2.17, "nearly perpendicular to the ab plane": 2.27, "along b": 2.31}, "birefringence_at_long_wavelengths": 0.11, "birefringence_at_589_nm": 0.143, "abbe_number": 13, "onset_of_direct_absorption_at_1_per_μm_eV": 2.78, "onset_above_band_gap_eV": 0.15, "onset_of_direct_absorption_at_10_per_μm_eV": 3.61, "direct_absorption_at_589_nm_per_μm": 0, "efficiency_of_an_ideal_solar_cell_0.5_μm_thick_by_direct_absorption_percent": 2.9}, "ground_state": {"method": "r²SCAN+U", "program": "dft", "energy_above_hull_meV_per_atom": 23, "magnetic_order": "antiferromagnetic"}, "notes_on_the_results": {"notes": ["Every transition is moved up by 1.29 eV, which makes the least direct gap 2.78 eV, as in HSE06. The band gap in HSE06 is 2.63 eV, and without phonons nothing is absorbed between the two.", "The transition across r²SCAN+U's least direct gap is forbidden or nearly so: its Kane energy 2|p|²/m is under 0.01 eV. The first transition at that point whose mean Kane energy is 1 eV or more lies 2.76 eV higher.", "Some polarisation reaches 1 per μm at 2.78 eV, but from 2.88 to 3.31 eV none does, and only at 3.50 eV do they all. The first polarisation lies at 35° from a and the last at 24° from c, 72° apart. In between, the strongest absorption falls back to 0.00 per μm, at 3.02 eV.", "Up to 10 eV, the mean ε₂, smoothed by 0.1 eV, has 5 peaks, of which the lowest in energy and the most prominent are 1.4 at 3.7 eV, 5.1 at 4.5 eV, 5.8 at 5.3 eV and 4.9 at 9.3 eV.", "Sunlight (AM1.5G) offers 4.8 mA/cm² above the band gap of 2.63 eV, of which a film 500 nm thick on a mirror, with no reflection at its front, absorbs 1.4 by direct transitions. With only the radiative loss of a perfect absorber with that gap, a film's efficiency would be 2.9%.", "A weaker band lies below the main absorption, and the onset at 1 per μm may be either's."]}, "run_times": {"this_property": ["HSE06 single point with band energies (24 atoms, 24 k-points, bands at 5 k-points, spin-polarised): 48 s on 16 vCPUs (AMD EPYC).", "r²SCAN+U single point with independent-particle optics (24 atoms, 120 k-points, 212 bands, k·p interpolation between the k-points, spin-polarised): 2.0 min on 16 vCPUs (AMD EPYC).", "r²SCAN+U single point with independent-particle optics (24 atoms, 120 k-points, 1 k-point for the optics, 62 empty bands, spin-polarised): 44 s on 16 vCPUs (AMD EPYC).", "Together these used 57 vCPU-minutes."]}}